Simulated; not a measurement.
{"formula": "C15H15NSe2", "space_group": "P-1", "property": "point defect", "of": {"defect": "C vacancy", "site": ["C", "2i", 0.1851, 0.4888, 0.3989]}, "method": {"name": "HSE06 supercell at one k-point, with the atoms held where r²SCAN+rVV10 left them after a search in PBEsol, and corrected for its size", "program": "VASP 6.6.1, with our DFT code for the band gap and the permittivities, and pydefect 0.10.1 for the correction"}, "notes": ["Only the nearest neighbours are listed, so longer bonds may be left out.", "The remaining notes are on the crystal's structure and ground state.", "In a crystal of molecules, the gap in r²SCAN+rVV10 was typically 35 to 45% narrower than by G₀W₀ in our tests."], "caution": "Some of these results are doubtful; see the notes after them.", "structure": {"cell": {"a": 8.255, "b": 8.909, "c": 9.431, "alpha": 100.81, "beta": 90.06, "gamma": 107.46}, "sites": [["C", "2i", 0.0309, 0.3075, 0.1074], ["C", "2i", 0.037, 0.25, 0.683], ["C", "2i", 0.1251, 0.7986, 0.4089], ["C", "2i", 0.1217, 0.14, 0.6998], ["C", "2i", 0.16, 0.2612, 0.1856], ["C", "2i", 0.1851, 0.4888, 0.3989], ["C", "2i", 0.2065, 0.1264, 0.1227], ["C", "2i", 0.2355, 0.349, 0.3225], ["C", "2i", 0.2478, 0.4597, 0.8199], ["C", "2i", 0.2799, 0.1973, 0.7749], ["C", "2i", 0.3037, 0.6325, 0.8963], ["C", "2i", 0.3242, 0.0767, 0.1917], ["C", "2i", 0.3453, 0.3595, 0.835], ["C", "2i", 0.3536, 0.2973, 0.3908], ["C", "2i", 0.398, 0.1625, 0.327], ["H", "2i", 0.0192, 0.2553, -0.0078], ["H", "2i", 0.05, 0.4705, 0.3788], ["H", "2i", 0.0568, 0.4372, 0.125], ["H", "2i", 0.0652, 0.0135, 0.6542], ["H", "2i", 0.1007, 0.7665, 0.5151], ["H", "2i", 0.1502, 0.0595, 0.0168], ["H", "2i", 0.1884, 0.9273, 0.4253], ["H", "2i", 0.2186, 0.5144, 0.5146], ["H", "2i", 0.2734, 0.6415, 1.0102], ["H", "2i", 0.3509, 0.1156, 0.7876], ["H", "2i", 0.3574, 0.9716, 0.1389], ["H", "2i", 0.4093, 0.3623, 0.4975], ["H", "2i", 0.4408, 0.6867, 0.8935], ["H", "2i", 0.469, 0.4074, 0.8931], ["H", "2i", 0.4893, 0.1259, 0.3842], ["N", "2i", 0.0992, 0.4052, 0.7436], ["Se", "2i", 0.1986, 0.7715, 0.8175], ["Se", "2i", 0.2927, 0.6931, 0.331]], "relaxed_in": "r²SCAN+rVV10", "starting_structure": "a measured one from the Crystallography Open Database"}, "values": {"host_band_gap_eV": 3.8, "stable_charges": [2, 0], "transition_levels": [{"charges": "+2/0", "above_valence_band_eV": 0.46, "below_conduction_band_eV": 3.33}]}, "ground_state": {"method": "r²SCAN+rVV10", "program": "our DFT code", "energy_above_hull_meV_per_atom": 176, "magnetic_order": "none"}, "notes_on_the_results": {"notes": ["Charges from +2 to −2 were calculated, in a supercell of 132 atoms whose images lie 10.2 Å apart. There, at one mean-value k-point, away from Γ, VASP relaxed 18 defect structures with PBEsol, and then, with r²SCAN+rVV10, the best at each charge that the defect held. A relaxation stops, often at its first step in the second functional, once it is predicted to gain under 4 meV more in the first or 8 meV in the second, and that gain is counted. One that runs out of steps may have up to 50 meV left. The size correction (after Kumagai and Oba) uses a static permittivity of 2.8 to 3.9 by axis. Of three sites it is on the one that is lowest at a charge of 0, by 0.44 and 0.86 eV in PBEsol. Its other charges were started only there, and on another site its levels may differ. Of the 15 sites that C has, only three were calculated.", "VASP then ran HSE06 on three of the defect's structures and on the perfect cell, with the atoms held. Those are the states that were stable in r²SCAN or might become so, and the hybrid hasn't tested any other charge. The valence-band top is the perfect cell's highest level, moved by r²SCAN's step from its k-point to the true top, and the gap of 3.8 eV is HSE06's by our DFT code.", "As the Fermi level rises through the gap, the defect's charge goes from +2 to 0. (+2/0) lies 0.46 eV above the valence-band top and 3.33 eV below the conduction-band bottom. It takes more than one electron at once (negative U), and there the charge +1 lies 0.95 eV higher. No negative state was found to be stable in the gap.", "Counting from the valence-band top, the study from r²SCAN+rVV10's energies, in the same gap, has (+2/0) at 0.37 eV.", "At a charge of 0, one H atom nearby moves 2.1 Å, into the empty site, and then has 1 Se at 1.47 Å, while one other H atom moves 1.2 Å, and 4 atoms have between them formed 1 C–H bond of 1.10 Å and 1 H–Se bond of 1.47 Å. At a charge of +2, one H atom nearby moves 2.5 Å away from the site, and then has 1 N at 1.03 Å, while 2 other H atoms move 1.5 to 2.4 Å, and 6 atoms have between them formed 2 H–N bonds of 1.03 Å and 1 C–Se bond of 1.95 Å.", "HSE06 often makes so wide a gap too narrow, by a few tenths of an eV or, in the widest, by over 2 eV, so levels may lie further from one edge or both than is given, and one just inside the true gap may be missed."], "on_the_method": {"known_error": "This sort of defect wasn't checked systematically, but donors' levels deeper than 0.1 eV were 0.3 eV from measured ones on average, and anion vacancies' 0.5 eV."}}, "run_times": {"this_property": ["Our DFT code, r²SCAN single point, 2 runs (66 atoms): 17 s (18 k-points) and 37 s (64 k-points) on 16 vCPUs (Intel Xeon).", "Our DFT code, r²SCAN single point with band energies, 3 runs (66 atoms): from 22 s (18 k-points, bands at 31 k-points) to 30 s (36 k-points, bands at 4 k-points) on 16 vCPUs, summing to 77 s.", "Our DFT code, HSE06 single point with band energies (66 atoms, 18 k-points, bands at 5 k-points): 11 min on 32 vCPUs (Intel Xeon).", "Our DFT code, r²SCAN DFPT Γ-point phonons, permittivity and Born charges with their ground state (66 atoms, 18 k-points, further k-points of its own for the field's response): 5.4 min on 16 vCPUs (Intel Xeon).", "pydefect, finite-size charge corrections, 21 runs: 2 to 4 s each on 4 vCPUs, summing to 55 s.", "Its runs, timed or not, include those on the perfect crystal, and the semilocal search for the defect's structures."]}}